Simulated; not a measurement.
{"formula": "Y2FeIrSi2", "space_group": "P-4m2", "property": "plasma frequency and Fermi velocity", "method": {"name": "r²SCAN", "program": "The DFT code and BoltzTraP2 26.3.1", "known_error": "In our tests on 28 metals, its plasma frequencies missed the measured ones by 13% in the median and were mostly too high, most of all in the magnets Fe and FeSn, at 1.7 and 2.6 times the measured."}, "notes": ["BoltzTraP2 interpolated the bands from 168 irreducible k-points. The sums over the Fermi surface are at 300 K, without spin–orbit coupling, averaged over magnetic domains. The plasma frequency is Drude's, unscreened. All electrons are taken to have one mean free path λ, which isn't calculated. Correlations that make electrons heavier are left out.", "These are the figures of the magnetic order that is given, and can change much with that order.", "The remaining notes are on the crystal's structure and ground state.", "r²SCAN puts the magnetic metals Cr, Fe and Co too low in energy beside many of their compounds, so one that has been made can seem unstable, most of all where that element is among its competing phases.", "r²SCAN can give a metal moments that are too large, or that the real one lacks, and can choose the wrong order."], "structure": {"cell": {"a": 4.069, "c": 6.66}, "sites": [["Y", "2g", 0, 0.5, 0.3233], ["Fe", "1a", 0, 0, 0], ["Ir", "1b", 0.5, 0.5, 0], ["Si", "2g", 0, 0.5, 0.8096]], "relaxed_in": "r²SCAN", "starting_structure": "a calculated one, made by putting other elements into a structure from the Materials Project or the Crystallography Open Database and relaxing it with the learned potential PET-OMat"}, "values": {"plasma_frequency_eV": 2.54, "rms_fermi_velocity_1e5_m_per_s": 3.26, "resistivity_times_mean_free_path_1e-16_ohm_m2": 26.2, "lowest_plasma_frequency_eV": 2.31, "highest_plasma_frequency_eV": 2.66, "resistivity_times_mean_free_path_along_best_axis_1e-16_ohm_m2": 23.7, "resistivity_times_mean_free_path_along_worst_axis_1e-16_ohm_m2": 33.3, "spin_polarisation_of_current_percent": 13}, "ground_state": {"method": "r²SCAN", "program": "dft", "energy_above_hull_meV_per_atom": 76, "magnetic_order": "ferrimagnetic", "kind_of_order_is_decided_in_this_method": false}, "notes_on_the_results": {"notes": ["The plasma frequency is 2.66 eV in the ab plane and 2.31 along c, with a root mean square of 2.54.", "The resistivity times λ is 23.7 × 10⁻¹⁶ Ω m² in the ab plane and 33.3 along c, with a harmonic mean of 26.2.", "The mean plasma frequency is 1.91 eV for the majority spin and 1.68 eV for the minority spin, which add in squares. In these sums the two spins have 0.24 and 0.19 states per eV and atom, with root-mean-square velocities of 3.26 and 3.26 × 10⁵ m/s. With one relaxation time, the current's spin polarisation is 13%, in favour of the majority spin."]}, "run_times": {"this_property": ["r²SCAN single point with band energies, 3 runs (12 atoms, 400 k-points, spin-polarised): from 34 s (bands at 168 k-points) to 79 s (bands at 320 k-points) on 16 vCPUs, summing to 2.5 min.", "BoltzTraP2, band interpolation and Boltzmann transport, 2 runs (12 atoms, 16 bands): 3 s (69 irreducible k-points) and 3 s (168 irreducible k-points) on 4 vCPUs (AMD EPYC).", "Together these used 41 vCPU-minutes."]}}